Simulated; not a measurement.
{"formula": "VMoIr6", "space_group": "P-6m2", "property": "orbital make-up of the electronic states", "method": {"name": "r²SCAN, with Löwdin's projections of the states", "program": "our DFT code", "known_error": "In our tests on 61 crystals, our DFT code and VASP agreed within 0.05 eV on a centre and 1 point on a share nine times in ten, but another choice of orbitals often changes a share by 10 to 60% of itself, and typically moves a centre by 0.1 eV, or by 0.3 for an early metal's d and 0.7 for a metal's p."}, "notes": ["Our DFT code projects the states on free atoms' orbitals, made orthogonal by Löwdin's method, and our own script averages over energy, so counts and shares are approximate.", "A shell's centre is the mean energy of the middle 80% of its filled states, over all its element's atoms, and its marks are the means around their 10% and 90% points. Its count includes its share of the bonds, so a formally empty shell has one too.", "Energies are from the Fermi level, and states are counted down to −12 eV, or −17 for V 3d and Mo 4d. A shell may have gaps between its marks, so its centre is a mean and needn't be a level. Weight in a distant band can pull a mark far out, and the centre too.", "Densities of states are of both spins, and are converged to about 5%, except beside narrow peaks and in dips. Those at the Fermi level are averaged over about 0.1 eV, so beside a steep edge they take in its tail.", "The rest of the states lies in shells that aren't named, such as most elements' outer s, or in no orbital, as between the atoms. Most metals' empty p shells aren't projected on, so their neighbours' counts and shares take in part of that weight.", "These states are calculated without spin–orbit coupling, which would split Ir 5d."], "structure": {"cell": {"a": 5.464, "c": 4.359}, "sites": [["V", "1a", 0, 0, 0], ["Mo", "1d", "1/3", "2/3", 0.5], ["Ir", "3j", 0.5002, 0.4998, 0], ["Ir", "3k", 0.834, 0.166, 0.5]], "relaxed_in": "r²SCAN", "starting_structure": "a calculated one from the Open Quantum Materials Database"}, "values": {"filled_shells": {"V 3d": {"electrons_per_atom": 3.8, "centre_eV": -2.65, "lower_mark_eV": -6.0, "upper_mark_eV": -0.9}, "Mo 4d": {"electrons_per_atom": 5.2, "centre_eV": -3.8, "lower_mark_eV": -7.0, "upper_mark_eV": -1.1}, "Ir 5d": {"electrons_per_atom": 7.8, "centre_eV": -4.02, "lower_mark_eV": -6.7, "upper_mark_eV": -1.3}}, "states_at_the_fermi_level_per_eV_per_atom": 0.5, "mean_states_per_eV_per_atom_in_ranges_from_the_fermi_level": {"−1.5 to 0 eV": 0.74, "−0.3 to 0 eV": 0.43, "0 to 0.3 eV": 0.56, "0 to 1.5 eV": 1.08}, "shares_at_the_fermi_level_percent": {"Ir 5d": 63, "V 3d": 16, "Mo 4d": 14, "the rest": 7}, "states_at_the_fermi_level_per_eV_per_atom_of_its_element": {"V 3d": 0.63, "Mo 4d": 0.55, "Ir 5d": 0.42}}, "ground_state": {"method": "r²SCAN", "program": "our DFT code", "energy_above_hull_meV_per_atom": 0, "magnetic_order": "none"}, "notes_on_the_results": {"notes": ["Within 1.5 eV of the Fermi level the density of states, per eV and atom and averaged over about 0.1 eV, is highest (1.62) at +0.95 eV. Within 1.5 eV of the Fermi level it is lowest (0.38) at −0.50 eV."]}, "run_times": {"this_property": ["Our DFT code, r²SCAN single point with density of states (8 atoms, 8×8×8 k-mesh, 2,940-point k-mesh for the density of states): 61 s on 4 vCPUs (AMD EPYC)."]}}